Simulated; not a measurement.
{"formula": "TaNi2TeSe2", "space_group": "P2_1/m", "property": "Bader charges", "method": {"name": "r²SCAN+rVV10, with Bader's analysis of the density", "program": "our DFT code", "known_error": "In our tests on over 100 crystals, our DFT code's and VASP's mean charges of an element differed by 0.01 e in the median, and by about 0.3 e at most, in perchlorates, where our DFT code's match a calculation with all the electrons."}, "notes": ["Sites are numbered by element in the order of the structure's list, and are given only where an element's atoms differ by 0.05 e or more.", "A Bader charge is not an oxidation state: in a salt it's usually smaller, and in an alloy it also counts how the atoms share the space.", "Our own script averages the atoms' charges, and gives any maximum of the density on a bond between two like atoms of a non-metal or metalloid to those atoms.", "Electrons between the atoms, as in an electride, count as an atom's unless the density has a maximum there.", "The values leave out spin–orbit coupling."], "values": {"mean_charges_e": {"Ni": -0.01, "Ta": 1.56, "Te": -0.3, "Se": -0.62}, "charges_of_unlike_sites_e": {"Ni1": -0.2, "Ni2": 0.18, "Se1": -0.55, "Se2": -0.69}, "mean_basin_volumes_Å3": {"Ni": 12.1, "Ta": 13.6, "Te": 30.4, "Se": 29.0}}, "structure": {"cell": {"a": 7.416, "b": 3.662, "c": 9.755, "beta": 107.68}, "sites": [["Ni", "2e", 0.041, 0.25, 0.4305], ["Ni", "2e", 0.5877, 0.25, 0.0888], ["Ta", "2e", 0.2138, 0.25, 0.7086], ["Te", "2e", 0.7176, 0.25, 0.5041], ["Se", "2e", 0.5605, 0.25, 0.839], ["Se", "2e", 0.9287, 0.25, 0.17]], "relaxed_in": "r²SCAN+rVV10", "starting_structure": "a calculated one from the Open Quantum Materials Database"}, "ground_state": {"method": "r²SCAN+rVV10", "program": "our DFT code", "energy_above_hull_meV_per_atom": 20, "magnetic_order": "none"}, "run_times": {"this_property": ["Our DFT code, r²SCAN+rVV10 single point with Bader charges (12 atoms, 336 k-points): 34 s on 16 vCPUs (AMD EPYC)."]}}